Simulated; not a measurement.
{"formula": "NH4BePO4", "space_group": "Pna2_1", "property": "effective masses", "method": {"name": "r²SCAN without spin–orbit coupling or phonons, as the bare bands' conductivity masses, averaged over each edge's carriers at 300 K", "program": "The DFT code and BoltzTraP2 26.3.1", "known_error": "We have no test on bands as narrow as its holes', whose masses depend strongly on the functional, and whose real carriers often hop as small polarons, while in our tests the electrons' masses of 12 semiconductors were 8% off HSE06's."}, "notes": ["A carrier's mass is the harmonic mean over directions.", "The distance to the next band is the least at one k-point, among the states within 0.1 eV of the edge.", "The remaining notes are on the crystal's structure and ground state.", "The gap in r²SCAN is typically 20 to 30% too narrow, by our tests."], "structure": {"cell": {"a": 8.721, "b": 8.588, "c": 4.936}, "sites": [["N", "4a", 0.0039, 0.1946, 0], ["H", "4a", 0.0068, 0.2938, 0.1146], ["H", "4a", 0.01, 0.2251, 0.8001], ["H", "4a", 0.0976, 0.8627, 0.5436], ["H", "4a", 0.0993, 0.1295, 0.0539], ["Be", "4a", 0.1748, 0.4072, 0.4858], ["P", "4a", 0.1841, 0.5855, 0.9862], ["O", "4a", 0.0104, 0.6076, 0.9929], ["O", "4a", 0.2328, 0.455, 0.1833], ["O", "4a", 0.2357, 0.5383, 0.6986], ["O", "4a", 0.2385, 0.2373, 0.5673]], "relaxed_in": "r²SCAN", "starting_structure": "a calculated one from the Materials Project"}, "values": {"electron_mass_mₑ": 0.55, "electron_masses_by_direction_mₑ": {"along c": 0.54, "along b": 0.55, "along a": 0.56}, "electron_density_of_states_mass_mₑ": 0.54, "effective_density_of_conduction_states_at_300_K_per_cm3": 1e+19, "conduction_bottom_at": "Γ", "distance_to_the_next_conduction_band_eV": 1.45, "hole_mass_mₑ": 3.9, "hole_masses_by_direction_mₑ": {"along a": 2.3, "along b": 3.6, "along c": 17}, "hole_density_of_states_mass_mₑ": 4.5, "effective_density_of_valence_states_at_300_K_per_cm3": 2.4e+20, "valence_top_at": "Γ", "distance_to_the_next_valence_band_eV": 0.03}, "ground_state": {"method": "r²SCAN", "program": "dft", "energy_above_hull_meV_per_atom": 0, "magnetic_order": "none"}, "run_times": {"this_property": ["r²SCAN single point with band energies, 5 runs (44 atoms, 24 k-points): from 17 s (bands at 39 k-points) to 52 s (bands at 320 k-points) on 16 vCPUs, summing to 3.2 min.", "BoltzTraP2, band interpolation and Boltzmann transport (44 atoms, 7 bands, 463 irreducible k-points): 4 s on 4 vCPUs (AMD EPYC).", "Together these used 51 vCPU-minutes."]}}